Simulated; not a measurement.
{"formula": "Li2BaIn2Sn2", "space_group": "R-3m", "property": "optical response and colour of a metal", "method": {"name": "r²SCAN", "program": "dft", "known_error": "In our tests on 21 metals, its reflectance near 633 nm missed the measured one by 4 percentage points in the median, but by 19 to 28 in copper, TiN and AuAl₂, and in an earlier test by 38 in VN."}, "notes": ["The spectrum is that of independent particles, without local fields or spin–orbit coupling. The free electrons' damping isn't calculated, but taken as 0.1 eV. The transitions between bands are smeared by 0.1 eV, and their lifetimes, which would smooth peaks and dips, are left out.", "A reflectance is a flat surface's at normal incidence, and the colour is that of its mirror reflection in daylight. They and ε are means over polarisations. The film is free-standing and has that mean ε, and the sunlight is AM1.5G. The sphere is far smaller than the wavelength, and a value for a range is a mean over photon energy.", "The lowest plasmon is taken as the first energy at which ε₁ rises through zero with an ε₂ under 2, or under 5 if that zero is sharp. The strongest peak of energy loss can lie far higher. Over 8 eV ε₁ often grazes zero, so the plasmon can be many eV wide, and another zero could have counted. Its energy hasn't been tested against measurement."], "values": {"unscreened_plasma_energy_of_free_electrons_eV": 1.61, "least_unscreened_plasma_energy_over_polarisations_eV": 1.22, "polarisation_of_plasmon_and_onset": "across c", "lowest_plasmon_eV": 11.18, "interband_onset_eV": null, "reflectance_percent": {"450 nm": 55, "550 nm": 51, "633 nm": 55, "650 nm": 55}, "permittivity_at_633_nm": {"ε1": 8.8, "ε2": 27}, "interband_ε2": {"0.5 eV": 6.9, "0.75 eV": 13, "1 eV": 17, "1.25 eV": 21, "1.5 eV": 24, "2 eV": 26, "3 eV": 20, "5 eV": 3.6}, "colour_CIELAB": {"L*": 77, "a*": 4, "b*": -2, "C*": 4}, "sunlight_absorbed_by_an_opaque_piece_percent": 48, "daylight_through_a_10_nm_film_percent": 19, "width_of_hyperbolic_range_eV": 0.0, "absorption_of_a_small_sphere_in_water_um2_per_um3": {"400 to 700 nm": 10, "700 to 1350 nm": 2.9}, "mean_interband_ε2_from_800_to_2500_nm": 17}, "structure": {"cell": {"a": 4.801, "c": 28.21}, "sites": [["Li", "6c", 0, 0, 0.1474], ["Ba", "3a", 0, 0, 0], ["In", "6c", 0, 0, 0.4478], ["Sn", "6c", 0, 0, 0.2548]], "relaxed_in": "r²SCAN", "starting_structure": "a calculated one from the Alexandria database"}, "ground_state": {"method": "r²SCAN", "program": "dft", "energy_above_hull_meV_per_atom": 0, "magnetic_order": "none"}, "notes_on_the_results": {"notes": ["The free electrons' plasma energy is 1.61 eV (1.8 across c and 1.2 along c). The plasmon is given for light polarised across c, where the crystal conducts best. That polarisation's ε₁ first rises through zero at 0.29 eV, but with an ε₂ of 13 that is too damped to count as a plasmon. The lowest zero that is sharp, or has little loss, is the plasmon at 11.18 eV.", "Up to 8 eV, the mean ε₂ of the transitions between bands has local peaks of 27 at 1.9 eV and 25 at 2.7 eV. For light polarised across c, the ε₂ of the transitions between bands is already over 1 at 0.3 eV, the lowest energy that is looked at, so no onset is given. A clear window, in which it stays under 1 just above the plasmon, is looked for only where the plasmon lies under 5 eV.", "At 633 nm, depending on the polarisation, it reflects 56% across c and 53% along c, a contrast of 3 points.", "The absorption of a small sphere of it in water has no strong, clear peak between 0.5 and 5 eV, but rises to 109 μm² per μm³ by 5 eV. The sphere's plasmon needs ε₁ near −3.5 and a small ε₂.", "From 2.72 eV to 3.54 eV, ε₁ is negative for one polarisation and positive for another. But to count as hyperbolic it has to be larger in size than ε₂ in both, and no such range is 0.05 eV wide. Within that stretch it comes nearest at 3.16 eV, where ε is −10 + 18i across c and 9.7 + 15i along c."]}, "run_times": {"this_property": ["r²SCAN single point with independent-particle optics (7 atoms, 392 k-points, 93 bands, k·p interpolation between the k-points): 54 s on 4 vCPUs (Intel Xeon)."]}}